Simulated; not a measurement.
{"material": "amorphous SiO₂/largely crystalline HfO₂ with an oxide layer of 50% Dy and 50% Sm", "family": "dipole layers between amorphous silica and largely crystalline hafnia", "design": {"dopant": "Dy", "codopant": "Sm", "share": 50}, "added_cations_1e14_per_cm2": {"Dy": 3.63, "Sm": 3.63}, "method": "Learned potentials made this structure. NEP89 quenched the two films, and PET-MAD relaxed them, and then, with every mass set to 25 u, melted the middle of the stack at 5000 K, held it at 3200 K for 4.5 ps, cooled it to 1400 K in 9 ps and then to 100 K, and relaxed it. r²SCAN in our DFT code at 500 eV (PAW, Γ point, dipole correction) then relaxed it for up to 12 steps, towards 0.12 eV/Å. Atoms tagged 0 stayed where the potentials put them, and those tagged 2 moved as one body. The undoped stacks' and crystalline oxides' values were calculated beforehand in our DFT code, with the same PAW files. A threshold shift is the vacuum step of a blank, which is the same stack with a layer of HfO₂, less this stack's. The learned potential is poor for open 4f shells, so it melted Y in place of Dy, and only the DFT relaxation tells the two apart. There Dy is trivalent, with its 4f electrons held in the core, so their levels are left out of the gap. The learned potential is poor for open 4f shells, so it melted Y in place of Sm, and only the DFT relaxation tells the two apart. There Sm is trivalent, with its 4f electrons held in the core, so their levels are left out of the gap.", "check_against_measurements": "This method missed its check: for six elements, differences between mean shifts were 0.32 V off, where 0.25 was allowed and predicting no change gives 0.44. That supports a large change's direction, and not its size. The other quantities are unchecked. Measured with Dy alone, in other stacks: about −0.25 V from a 1 nm cap, of which an unknown share reached the interface (Van Elshocht et al., Journal of Vacuum Science and Technology B 27, 209, 2009). No measured shift was compared for Sm.", "limits": "There is no silicon channel, gate metal or fixed charge, and the layer was put at the interface by hand. The potentials have no explicit long-range electrostatics. PET-MAD's energies favour large dipoles more than r²SCAN's do, so it probably exaggerates differences between layers. The slab's free faces can set its gap. The melt's height is fixed by an assumed volume for each oxide, which the added thickness mostly repeats.", "note": "This is one small glass. Its step scatters from glass to glass by 0.6 to 1.2 V, depending on the layer, so only the mean of many is a prediction. A state's shares are as our DFT code divides it among the atoms, and another division would give other shares.", "caution": "Some of these results are doubtful; see the notes after them.", "zero_of_the_shifts": "The blank only adds HfO₂ to HfO₂, which should shift nothing, yet its vacuum step lies 0.26 ± 0.05 V from that of the stack with no layer, for an unknown cause. So the zero of these shifts is unsure by about that much, and those from the blank were mostly more negative than the measured ones.", "threshold_shift_of_all_cells_V": {"mean": -0.524, "standard_error": 0.077, "cells": 128, "mean_from_the_stack_with_no_layer": -0.259}, "r2SCAN": {"vacuum_step_hafnia_less_silica_eV": -1.775, "slab_gap_eV": 3.856, "highest_filled_state_shares": {"O": 0.93, "Si": 0.01, "Hf": 0.01, "Sm": 0.03, "Dy": 0.03}, "lowest_empty_state_shares": {"O": 0.39, "Si": 0.0, "Hf": 0.61, "Sm": 0.0, "Dy": 0.0}, "threshold_shift_V": 1.041, "largest_force_left_eV_per_angstrom": 0.092, "dopants": {"Dy": {"effective_coordination_number": 4.53, "oxygen_bond_angstrom": 2.203, "share_of_its_oxygens_on_Si": 0.73, "share_of_its_oxygens_on_Hf": 0.13}, "Sm": {"effective_coordination_number": 5.54, "oxygen_bond_angstrom": 2.344, "share_of_its_oxygens_on_Si": 0.26, "share_of_its_oxygens_on_Hf": 0.68}}, "Si_O_Si_bridges": 42, "oxygens_on_one_Si": 13, "O_O_bonds": 0}, "structure_from_the_learned_potentials": {"cell_angstrom": [10.5, 10.5, 29.0], "elements": "O O Si O O O O O O O Si O O O Si Si O O Si Si O O Si Si O O Si O Si Si O Si Si Si Si Si O Si Si O Si O Si O O O O O Si O O O O O O Si O O O O O O O Si O O Si O O O O O O Hf Hf Hf O O O Hf O O O O O Hf O O O Hf Hf Hf O O O Hf O O O O O Hf O O O O O O O Hf O O O O Hf O Hf O O Hf Hf O O O Hf O O O O O Hf O Hf Hf Hf Hf O Hf O O O Hf O Hf Sm Sm O O O Dy Dy O O Dy Sm Sm O O O O Dy O O O", "tags": "10100010110100101111011010000011100011111111101011110000100000100001011122112221211122111112122221211212212122121111121221112222222111121112222111111111111111111111", "positions_angstrom": [[8.453, 8.784, 9.961], [10.096, 2.97, 5.998], [1.093, 9.739, 11.137], [10.276, 7.886, 8.121], [8.275, 9.634, 7.478], [0.673, 5.413, 7.24], [0.461, 4.139, 10.714], [6.567, 9.819, 5.333], [0.996, 6.284, 9.668], [1.215, 0.603, 11.974], [7.968, 6.648, 6.347], [7.992, 8.042, 12.508], [10.433, 0.871, 7.542], [6.603, 4.826, 8.339], [0.043, 9.274, 16.716], [10.237, 1.318, 5.988], [6.501, 5.859, 13.553], [9.893, 1.949, 13.235], [8.773, 1.638, 12.041], [1.804, 5.193, 10.595], [8.426, 7.992, 5.491], [3.828, 1.764, 11.045], [7.66, 6.448, 12.518], [3.906, 7.888, 7.897], [6.951, 6.228, 10.989], [9.047, 0.356, 5.363], [1.273, 0.52, 8.373], [5.052, 3.951, 6.517], [8.095, 9.594, 5.865], [8.754, 8.41, 8.43], [7.512, 2.515, 12.549], [3.648, 8.034, 10.781], [3.234, 2.503, 9.753], [2.573, 0.771, 5.834], [4.541, 2.48, 6.968], [5.128, 10.182, 5.998], [2.413, 8.902, 11.291], [1.012, 1.526, 13.268], [8.747, 9.07, 11.519], [10.281, 8.087, 15.705], [6.852, 4.836, 9.998], [3.252, 6.451, 10.528], [2.294, 4.404, 13.53], [2.882, 4.065, 10.083], [1.897, 5.422, 12.277], [2.347, 10.496, 7.269], [8.99, 5.69, 13.075], [4.578, 6.407, 7.748], [9.672, 3.546, 10.007], [9.403, 2.04, 10.604], [8.298, 4.296, 10.382], [5.674, 4.099, 10.847], [7.896, 7.128, 7.916], [5.435, 1.147, 6.68], [3.135, 2.264, 6.172], [9.962, 4.317, 6.96], [8.346, 0.074, 11.946], [4.354, 2.448, 8.575], [2.32, 7.533, 7.658], [6.473, 6.124, 5.99], [8.878, 5.3, 6.237], [1.109, 0.936, 5.153], [4.134, 8.585, 9.332], [0.96, 6.769, 8.133], [9.624, 3.639, 8.407], [4.681, 8.892, 6.883], [5.628, 5.337, 7.14], [1.884, 1.817, 9.128], [3.78, 10.468, 5.074], [10.354, 8.856, 11.77], [1.541, 5.058, 14.765], [0.833, 10.01, 9.562], [5.691, 5.631, 21.915], [6.946, 2.129, 23.497], [8.431, 0.396, 18.425], [5.328, 2.159, 16.323], [8.414, 5.633, 22.102], [5.692, 2.13, 21.915], [5.654, 0.38, 23.872], [3.411, 7.182, 18.358], [5.652, 7.386, 23.871], [1.762, 0.299, 19.764], [1.816, 3.812, 20.004], [6.616, 3.99, 15.973], [0.399, 3.882, 23.863], [9.531, 7.382, 22.39], [1.907, 2.198, 18.018], [9.806, 7.384, 20.304], [7.154, 5.965, 18.049], [3.328, 0.446, 18.429], [5.965, 2.127, 19.843], [6.948, 9.128, 23.497], [4.517, 2.141, 18.447], [3.167, 2.132, 22.111], [5.695, 9.126, 21.913], [9.529, 3.881, 22.389], [0.4, 0.381, 23.864], [9.728, 5.737, 18.291], [8.416, 9.13, 22.103], [4.627, 5.503, 18.191], [7.054, 0.416, 19.986], [4.278, 7.384, 22.401], [1.633, 9.591, 17.096], [8.096, 7.38, 23.92], [2.841, 3.882, 23.923], [4.557, 7.27, 20.157], [5.653, 3.884, 23.872], [2.085, 5.541, 18.212], [8.094, 3.882, 23.915], [1.691, 9.13, 23.497], [9.861, 3.894, 20.278], [0.399, 7.381, 23.864], [7.335, 9.1, 18.247], [7.031, 3.815, 19.653], [5.966, 5.599, 19.771], [9.912, 8.894, 18.234], [0.553, 2.21, 19.782], [0.442, 5.626, 21.907], [1.903, 2.879, 13.149], [1.692, 5.629, 23.495], [6.948, 5.632, 23.496], [3.832, 7.349, 16.361], [4.524, 0.372, 20.24], [4.057, 0.545, 16.497], [9.53, 0.382, 22.391], [3.164, 9.134, 22.111], [2.84, 0.382, 23.926], [3.165, 5.633, 22.109], [0.439, 2.129, 21.909], [8.095, 0.38, 23.918], [4.28, 0.382, 22.402], [9.715, 0.34, 20.164], [8.446, 7.345, 18.709], [0.635, 9.145, 19.892], [5.863, 9.13, 19.786], [4.281, 3.884, 22.4], [4.767, 7.961, 11.915], [3.244, 3.873, 18.538], [3.909, 3.628, 16.464], [0.441, 9.127, 21.909], [8.412, 2.131, 22.103], [1.693, 2.131, 23.495], [2.839, 7.382, 23.924], [0.607, 5.569, 19.724], [4.879, 5.406, 15.796], [3.071, 9.259, 15.384], [9.412, 3.528, 15.844], [1.367, 0.862, 14.685], [9.677, 0.164, 16.571], [8.08, 3.924, 14.251], [0.528, 6.907, 13.989], [5.503, 1.823, 14.434], [9.679, 2.153, 18.278], [5.213, 2.495, 12.435], [0.401, 2.051, 16.321], [8.29, 3.998, 17.752], [3.965, 4.439, 13.594], [4.262, 9.119, 18.438], [4.527, 3.934, 20.255], [7.014, 1.742, 17.716], [4.764, 5.835, 12.003], [1.806, 7.592, 19.594], [7.069, 7.383, 20.173], [2.126, 8.16, 13.969]]}, "structure_after_r2SCAN": {"cell_angstrom": [10.5, 10.5, 29.0], "elements": "O O Si O O O O O O O Si O O O Si Si O O Si Si O O Si Si O O Si O Si Si O Si Si Si Si Si O Si Si O Si O Si O O O O O Si O O O O O O Si O O O O O O O Si O O Si O O O O O O Hf Hf Hf O O O Hf O O O O O Hf O O O Hf Hf Hf O O O Hf O O O O O Hf O O O O O O O Hf O O O O Hf O Hf O O Hf Hf O O O Hf O O O O O Hf O Hf Hf Hf Hf O Hf O O O Hf O Hf Sm Sm O O O Dy Dy O O Dy Sm Sm O O O O Dy O O O", "tags": "10100010110100101111011010000011100011111111101011110000100000100001011122112221211122111112122221211212212122121111121221112222222111121112222111111111111111111111", "positions_angstrom": [[8.377, 8.776, 9.938], [10.096, 2.97, 5.998], [1.066, 9.637, 11.024], [10.276, 7.886, 8.121], [8.275, 9.634, 7.478], [0.673, 5.413, 7.24], [0.454, 4.084, 10.723], [6.567, 9.819, 5.333], [0.952, 6.235, 9.659], [1.048, 0.592, 11.694], [7.968, 6.648, 6.347], [7.922, 8.032, 12.464], [10.433, 0.871, 7.542], [6.603, 4.826, 8.339], [-0.282, 9.079, 16.42], [10.237, 1.318, 5.988], [6.419, 5.842, 13.488], [9.904, 1.913, 13.173], [8.757, 1.574, 12.001], [1.78, 5.156, 10.581], [8.426, 7.992, 5.491], [3.767, 1.666, 10.977], [7.552, 6.457, 12.446], [3.906, 7.888, 7.897], [6.844, 6.219, 10.932], [9.047, 0.356, 5.363], [1.273, 0.52, 8.373], [5.052, 3.951, 6.517], [8.095, 9.594, 5.865], [8.754, 8.41, 8.43], [7.46, 2.384, 12.522], [3.631, 8.017, 10.802], [3.21, 2.48, 9.722], [2.573, 0.771, 5.834], [4.541, 2.48, 6.968], [5.128, 10.182, 5.998], [2.466, 8.979, 11.321], [1.002, 1.401, 13.051], [8.741, 9.014, 11.483], [9.896, 7.779, 15.572], [6.846, 4.811, 9.978], [3.172, 6.463, 10.5], [2.327, 4.2, 13.456], [2.9, 4.051, 10.086], [1.958, 5.29, 12.262], [2.347, 10.496, 7.269], [8.891, 5.668, 12.947], [4.578, 6.407, 7.748], [9.65, 3.538, 9.999], [9.323, 2.033, 10.56], [8.313, 4.347, 10.389], [5.7, 4.016, 10.814], [7.896, 7.128, 7.916], [5.435, 1.147, 6.68], [3.135, 2.264, 6.172], [9.962, 4.317, 6.96], [8.394, 0.013, 11.947], [4.354, 2.448, 8.575], [2.32, 7.533, 7.658], [6.473, 6.124, 5.99], [8.878, 5.3, 6.237], [1.109, 0.936, 5.153], [4.15, 8.55, 9.354], [0.96, 6.769, 8.133], [9.624, 3.639, 8.407], [4.681, 8.892, 6.883], [5.628, 5.337, 7.14], [1.839, 1.838, 9.111], [3.78, 10.468, 5.074], [10.338, 8.748, 11.62], [1.522, 4.721, 14.716], [0.889, 9.885, 9.445], [5.311, 5.454, 21.594], [6.566, 1.952, 23.175], [8.11, 0.177, 18.13], [5.068, 1.964, 16.063], [8.034, 5.456, 21.78], [5.311, 1.952, 21.593], [5.274, 0.203, 23.55], [3.036, 7.049, 18.04], [5.272, 7.209, 23.55], [1.39, 0.135, 19.464], [1.45, 3.663, 19.688], [6.462, 3.662, 15.631], [0.019, 3.704, 23.542], [9.15, 7.204, 22.068], [1.622, 2.039, 17.742], [9.414, 7.23, 19.978], [6.755, 5.81, 17.627], [2.997, 0.298, 18.156], [5.642, 1.934, 19.548], [6.568, 8.951, 23.175], [4.203, 1.985, 18.18], [2.786, 1.955, 21.789], [5.314, 8.949, 21.592], [9.148, 3.704, 22.067], [0.02, 0.204, 23.542], [9.402, 5.631, 17.964], [8.036, 8.953, 21.781], [4.258, 5.387, 17.937], [6.716, 0.211, 19.684], [3.898, 7.207, 22.08], [1.303, 9.394, 16.778], [7.715, 7.202, 23.598], [2.46, 3.704, 23.602], [4.182, 7.115, 19.867], [5.272, 3.706, 23.55], [1.732, 5.384, 17.902], [7.713, 3.704, 23.594], [1.31, 8.953, 23.175], [9.473, 3.715, 19.896], [0.018, 7.204, 23.542], [6.96, 8.919, 17.915], [6.644, 3.671, 19.398], [5.594, 5.435, 19.481], [9.532, 8.796, 17.948], [0.235, 2.038, 19.468], [0.062, 5.448, 21.586], [1.959, 2.695, 13.004], [1.312, 5.452, 23.174], [6.567, 5.454, 23.175], [3.563, 7.238, 16.097], [4.183, 0.212, 19.947], [3.725, 0.418, 16.292], [9.149, 0.205, 22.069], [2.783, 8.957, 21.789], [2.459, 0.205, 23.604], [2.784, 5.456, 21.788], [0.058, 1.952, 21.587], [7.715, 0.203, 23.597], [3.9, 0.205, 22.081], [9.341, 0.155, 19.879], [8.077, 7.183, 18.347], [0.268, 8.982, 19.589], [5.506, 8.951, 19.475], [3.9, 3.706, 22.078], [4.696, 7.851, 11.983], [2.92, 3.722, 18.223], [3.756, 3.497, 16.218], [0.06, 8.949, 21.587], [8.032, 1.953, 21.781], [1.312, 1.954, 23.174], [2.458, 7.204, 23.603], [0.266, 5.428, 19.399], [4.893, 5.358, 15.662], [2.901, 9.169, 14.925], [9.296, 3.531, 15.609], [1.344, 0.572, 14.372], [9.352, -0.052, 16.16], [7.972, 3.906, 14.045], [0.324, 6.488, 14.069], [5.165, 1.386, 14.229], [9.411, 1.873, 17.941], [5.155, 2.341, 12.366], [0.173, 1.848, 15.95], [8.046, 3.785, 17.533], [3.993, 4.24, 13.478], [3.92, 8.96, 18.169], [4.145, 3.786, 19.951], [6.707, 1.55, 17.469], [4.66, 5.687, 11.896], [1.425, 7.419, 19.299], [6.713, 7.185, 19.824], [1.71, 7.91, 13.76]]}, "notes_on_the_results": {"known_limit": "Where our DFT code holds a lanthanide's 4f shell in the core, it uses pslibrary's PAW files with an added f projector. That projector was set by agreement with VASP, so a repeat in VASP isn't wholly independent. "}, "run_times": ["melt and quench of 2 cells with the learned potential PET-MAD, 64 runs (164 atoms): 3,714 to 6,602 s each on 4 vCPUs (AMD EPYC).", "r²SCAN relaxation in our DFT code, 128 runs (164 atoms): 125 to 1,239 s each on 16 vCPUs (AMD EPYC, Intel Xeon).", "HSE06 single point in our DFT code, 4 runs (164 atoms): 522 to 854 s each on 16 vCPUs (AMD EPYC, Intel Xeon)."]}